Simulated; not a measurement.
{"formula": "KF", "space_group": "Fm-3m", "property": "sound speeds, the Debye temperature, and rough estimates of the thermal conductivity", "method": {"name": "Christoffel's equation for sound, starting from the crystal as relaxed in PBE+D3", "program": "dft", "run_in": "PBE+D3", "by_quantity": ["Debye temperature, longitudinal speed of sound, transverse speed of sound: PBE+D3, from the elastic constants"], "in_general": "The elastic constants, from strained cells in the ground state's own method, give the speeds and the Debye temperature. Cahill's model gives the conductivity of a glass, and Slack's formula a rough one for the crystal, with no scattering calculated and the anharmonicity guessed from Poisson's ratio. In our test on 51 measured crystals, with r²SCAN's elastic constants, Slack's was typically off by a factor of 2.6, either way. The ground state's own program gives the stresses. Our own scripts fit the elastic constants to them, and apply the published formulas."}, "values": {"longitudinal_sound_speed_of_a_polycrystal_in_km/s": 4.72, "shear_sound_speed_of_a_polycrystal_in_km/s": 2.66, "Debye_mean_of_the_sound_speeds_in_km/s": 2.91, "highest_sound_speed_in_any_direction_in_km/s": 5.28, "lowest_sound_speed_in_any_direction_in_km/s": 2.26, "acoustic_impedance_of_a_polycrystal_in_MRayl": 11.9, "Debye_temperature_from_the_elastic_constants_in_K": 324, "least_lattice_thermal_conductivity_at_300_K_by_Cahill's_model_in_W/(m_K)": 0.72, "lattice_thermal_conductivity_at_300_K_by_Slack's_formula_in_W/(m_K)": 7.0}, "structure": {"cell": {"a": 5.346}, "sites": [["K", "4a", 0, 0, 0], ["F", "4b", 0.5, 0.5, 0.5]], "relaxed_in": "PBE+D3", "starting_structure": "a measured one from the Crystallography Open Database"}, "notes_on_the_results": {"notes": ["Sound, from the elastic constants by the DFT code's PBE+D3: in a polycrystal 4.72 km/s lengthwise and 2.66 in shear, from a bulk modulus of 32.4 GPa, a shear modulus of 17.9 GPa and a density of 2.53 g/cm³. Its acoustic impedance is 11.9 MRayl.", "The three waves' speeds in km/s are 5.28, 2.26 and 2.26 along a. Over all directions they range from 2.26 to 5.28.", "Debye temperature: 324 K, from a mean speed of 2.91 km/s, which is over the single crystal's directions and weights the slowest waves most.", "Cahill's model gives 0.72 W/(m K) at 300 K for the conductivity that its lattice would have as a glass, which is roughly the least that it could have.", "Slack's formula gives 7 W/(m K) at 300 K, for 2 atoms in the primitive cell and a Grüneisen parameter of 1.59, which is only guessed from Poisson's ratio, 0.27. No scattering of phonons was calculated."]}, "run_times": {"this_calculation": ["PBE+D3 relaxation in a fixed cell for the elastic constants, 2 runs (2 atoms, 8×8×8 k-mesh, 1 step): 3 to 5 s each on 4 vCPUs (Intel Xeon)."]}}